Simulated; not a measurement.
{"formula": "ScPd6Tl", "space_group": "P4/mmm", "property": "electric field gradients and quadrupole couplings", "method": {"name": "r²SCAN", "program": "our DFT code", "known_error": "In our tests on 74 crystals, 83 quadrupole couplings of various elements lay typically 10% from the measured ones, and within 25% four times in five, though small ones can be far off."}, "notes": ["The gradients are for atoms at rest. Vzz is the tensor's principal value of largest size. A coupling is the size of eQVzz/h, for the isotope's tabulated quadrupole moment Q (Stone, IAEA, INDC(NDS)-0833, 2021). A site's number counts its element's sites in the structure's order.", "Spin–orbit coupling is left out, which can move the gradients at and beside Tl. In our tests it moved some heavy elements' by next to nothing, and Bi's in Bi₂Se₃ by over half.", "We haven't compared a gradient at Tl with measurement, so the known error doesn't cover it."], "caution": "Some of these results are doubtful; see the notes after them.", "structure": {"cell": {"a": 5.703, "c": 3.973}, "sites": [["Sc", "1a", 0, 0, 0], ["Pd", "2f", 0, 0.5, 0], ["Pd", "4k", 0.2455, 0.2455, 0.5], ["Tl", "1c", 0.5, 0.5, 0]], "relaxed_in": "r²SCAN", "starting_structure": "a calculated one from the Alexandria database"}, "values": {"sites": {"Sc": {"Vzz_1e21_V_per_m2": -1.36, "asymmetry": 0.0, "Vzz_axis": "along c", "isotope": "45Sc", "quadrupole_coupling_size_MHz": 7.21, "highest_NQR_line_MHz": 1.55}, "Pd1": {"Vzz_1e21_V_per_m2": 7.75, "asymmetry": 0.7, "isotope": "105Pd", "quadrupole_coupling_size_MHz": 124, "highest_NQR_line_MHz": 34.4}, "Pd2": {"Vzz_1e21_V_per_m2": -7.04, "asymmetry": 0.16, "isotope": "105Pd", "quadrupole_coupling_size_MHz": 112, "highest_NQR_line_MHz": 33.5}, "Tl": {"Vzz_1e21_V_per_m2": 7.57, "asymmetry": 0.0}}}, "ground_state": {"method": "r²SCAN", "program": "our DFT code", "energy_above_hull_meV_per_atom": 5, "magnetic_order": "none"}, "notes_on_the_results": {"notes": ["The gradient at Pd1 and Pd2 is what is left of large parts that cancel. In our repeats of gradients over 0.3 × 10²¹ V/m² that passed our other checks, our DFT code's and VASP's sizes differed by over a quarter at 3 of 36 sites of Pd and 12 of 55 of Pt.", "At Pd1, Pd2 and Tl, a coarser mesh of k-points may change the gradient by up to a quarter, or by 0.04 × 10²¹ V/m² where it is small."]}, "run_times": {"this_property": ["Our DFT code, r²SCAN single point with electric field gradients (8 atoms, 3,000 k-points): 30 s on 16 vCPUs (Intel Xeon).", "Our DFT code, r²SCAN single point with electric field gradients (8 atoms, 1,408 k-points): 39 s on 4 vCPUs (Intel Xeon).", "Together these used 11 vCPU-minutes."]}}